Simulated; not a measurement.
{"formula": "CuNiGeS4", "space_group": "Imma", "property": "band gap", "method": {"name": "HSE06, without phonons or spin–orbit coupling", "program": "dft", "known_error": "In our tests HSE06 and r²SCAN disagreed on which magnets are half-metals, as on Co₂MnSi and Co₂FeSi, and we have no test of one spin's gap against measurement."}, "notes": ["HSE06 exaggerates a metal's splitting of the spins, and can make a half-metal of one that really has no such gap, or no moments.", "The calculation keeps the crystal's symmetry, so it could miss a gap that needs orbitals or charges to order, or atoms to pair.", "The remaining notes are on the crystal's structure and ground state.", "Without a U, r²SCAN can turn an insulating sulfide or selenide with moments into a metal, as r²SCAN did GaV₄S₈ in our tests, though most such metals had no gap in HSE06 either.", "r²SCAN can give a metal moments that are too large, or that the real one lacks, and can choose the wrong order."], "caution": "The crystal's structure or ground state is in some doubt; see the notes after the results.", "values": {"band_gap_eV": 0.0, "gap_of_one_spin_eV": 0.99}, "structure": {"cell": {"a": 6.962, "b": 7.014, "c": 9.615}, "sites": [["Cu", "4e", 0, 0.25, 0.6323], ["Ni", "4c", 0.25, 0.25, 0.25], ["Ge", "4a", 0, 0, 0], ["S", "8h", 0, 0.0223, 0.2449], ["S", "8i", 0.2403, 0.25, 0.0106]], "relaxed_in": "r²SCAN", "starting_structure": "a calculated one from the Alexandria database"}, "ground_state": {"method": "r²SCAN", "program": "dft", "energy_above_hull_meV_per_atom": 33, "band_gap_eV": 0.0, "magnetic_order": "ferromagnetic", "kind_of_order_is_decided_in_this_method": false}, "notes_on_the_results": {"notes": ["It is a half-metal in HSE06: the minority spin has a gap of 0.99 eV, with the Fermi level about 0.3 eV above the gap's lower edge.", "In r²SCAN it is a half-metal too.", "The remaining notes are on the crystal's structure and ground state.", "The magnetic order is undecided, since the lowest states are too close to rank with confidence."]}, "run_times": {"this_property": ["HSE06 single point with band energies, 2 runs (14 atoms, 4×4×4 k-mesh, bands at 8 k-points, spin-polarised): 90 to 96 s each on 16 vCPUs (AMD EPYC).", "PBEsol+U single point, 6 runs (14 atoms, 16 k-points, spin-polarised): 7 to 15 s each on 4 vCPUs (AMD EPYC), summing to 76 s.", "PBEsol+U search for the lowest filling of the orbitals (14 atoms, 16 k-points, spin-polarised, light settings): 1.7 min on 4 vCPUs (AMD EPYC).", "Together these used 61 vCPU-minutes."]}}